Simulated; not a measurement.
{"conductor": "W (bcc)", "boundary": "Σ59 (3 3 10)[1-10] symmetric tilt boundary", "disorientation_deg": 46.0, "series": ["The resistance of grain boundaries in W (bcc): symmetric tilt about [1-10]", "The resistance of the Σ59 (3 3 10)[1-10] symmetric tilt boundary in cubic conductors"], "method": "Landauer transmission at zero bias between two semi-infinite perfect crystals, from plane-wave PAW DFT in our DFT code, in r²SCAN, PBEsol, LAK (the meta-GGA of Lebeda, Aschebrock and Kümmel) and PBEsol+SOC (with spin–orbit coupling), all on one structure. The junction's potential comes from a slab of 165 atoms, with about 15 Å or more of each crystal, k-points that span 38 Å or more, a Gaussian smearing of 0.1 eV and no search for lower electronic states. Each crystal's potential comes from a bulk run of its own. The plane waves fade out smoothly around 330 eV in r²SCAN, 330 eV in PBEsol, 570 eV in LAK and 330 eV in PBEsol+SOC. The conductance per area, G, is averaged over the electrons' energies at 300 K, with the atoms at rest, and is summed over 346 inequivalent k-points in r²SCAN, which the program refined. With G₁ and G₂ the perfect crystals' ballistic conductances, the specific resistance is 1/G − (1/G₁ + 1/G₂)/2, a formula that takes the arriving electrons' directions to be randomised. 1 fΩ m² is 10⁻¹⁵ Ω m². In r²SCAN, PBEsol, LAK and PBEsol+SOC we left out the program's second self-consistent run, at 300 K and on refined k-points.", "structure_found_by": "The clean boundary is flat, ordered and at 0 K. 1,566 trials on interatomic potentials, ranked by the learned potential PET-MAD, proposed its forms. r²SCAN relaxed the best in a periodic bicrystal, whose boundaries are about 13 Å apart, and this is the lowest that ended soundly, or the simplest that ties with it. It was then set between two perfect crystals at r²SCAN's lattice, which were held at the offset of that bicrystal's grains, and r²SCAN relaxed the 19 Å between them again, in a slab with about 7 Å or more of each.", "tests": "On 15 ordered grain boundaries in 11 conductors, 25 Å of each crystal in the slab changed the resistance by at most 0.5%. Relaxing a region about 10 Å thicker around each of those boundaries changed its resistance by at most 2%. As a second code, SIESTA with TBtrans repeated 200 of our smaller ordered boundaries in PBEsol, on the same structures and by the same formula. Of those, 95 had a guest, and 183 were drawn at random. It gave no result on 2 more. Our DFT code's whole resistance differed from SIESTA's by a median 1.3%, and by at most 20%.", "lab_check": "This method missed its lab check. As a share of what measured polycrystals show for each boundary crossed, which is itself uncertain by up to twofold, the median resistance of clean coincidence boundaries was about 90% in Al, 20% in Cu and 20% in Ni. Against less certain measurements it was about 50% in Au and 80% in Mo. Aluminium's coherent twin resisted 9 times as much as in its one measurement, in each of two programs. Earlier studies by this method missed too, as real boundaries in bulk metals resisted more than the calculated ones.", "results": {"r²SCAN": {"specific_resistance_fOhm_m2": 1.49, "conductance_per_fOhm_m2": 0.3775, "perfect_crystal's_ballistic_conductance_per_fOhm_m2": 0.863, "percent_of_channels_reflected": 56.3, "program's_estimate_of_the_k_sum's_error_in_the_conductance_percent": 0.8}, "PBEsol": {"specific_resistance_fOhm_m2": 1.39, "conductance_per_fOhm_m2": 0.4086, "perfect_crystal's_ballistic_conductance_per_fOhm_m2": 0.945, "percent_of_channels_reflected": 56.8, "program's_estimate_of_the_k_sum's_error_in_the_conductance_percent": 0.8}, "LAK": {"specific_resistance_fOhm_m2": 1.64, "conductance_per_fOhm_m2": 0.3376, "perfect_crystal's_ballistic_conductance_per_fOhm_m2": 0.758, "percent_of_channels_reflected": 55.5, "program's_estimate_of_the_k_sum's_error_in_the_conductance_percent": 0.8}, "PBEsol+SOC": {"specific_resistance_fOhm_m2": 1.68, "conductance_per_fOhm_m2": 0.3423, "perfect_crystal's_ballistic_conductance_per_fOhm_m2": 0.804, "percent_of_channels_reflected": 57.4, "program's_estimate_of_the_k_sum's_error_in_the_conductance_percent": 0.9}}, "range_across_methods_as_percent_of_their_mean": 18.6, "resistivity_that_one_such_boundary_across_a_line_every_10_nm_would_add_uOhm_cm": {"r²SCAN": 14.9, "PBEsol": 13.9, "LAK": 16.4, "PBEsol+SOC": 16.8}, "copper_calculated_likewise": {"boundary": "Σ5 (210)[001] symmetric tilt boundary", "specific_resistance_fOhm_m2": {"r²SCAN": 0.142, "PBEsol": 0.14, "LAK": 0.146}, "this_boundary's_over_that": {"r²SCAN": 10, "PBEsol": 9.9, "LAK": 11}}, "the_boundary": {"about": "In r²SCAN, for the clean boundary in the periodic bicrystal. A bond joins atoms within 3.83 Å. An atom is disturbed if its neighbours lie, as a root mean square, over a tenth of the shortest bond from their places in either grain.", "lattice_constants_A": [3.169, 3.169, 3.169], "energy_J_m2": 2.794, "excess_volume_A3_per_A2": 0.35, "repeat's_area_A2": 54.5, "the_boundary's_plane_is": "no mirror or glide plane", "disturbed_atoms_per_nm2": 31.2, "net_bonds_missing_per_nm2": 12.8, "shortest_distances_A": {"bicrystal": {"W–W": 2.51}, "bulk": {"W–W": 2.74}}}, "its_electrons": {"method": "r²SCAN", "percent_reflected_at_0.15_eV_below_the_Fermi_level_at_it_and_0.15_eV_above": [54, 56, 57], "least_and_most_Bader_charge_e": {"between_the_crystals": {"W": [-0.24, 0.29]}, "in_the_lower_crystal": {"W": 0.0}}}, "structure": {"repeat_in_the_plane_A": [[4.4816, 0.0, 0.0], [0.0, 12.1707, 0.0]], "lower_crystal": {"fills_the_heights_below_A": 3.48, "vectors_A": [[-4.4816, 0.0, 0.0], [0.0, -12.1707, 0.0], [2.2408, 4.7445, 0.2917]], "atoms_A": [["W", 1.12, 3.753, 6.544]]}, "atoms_between_A": [["W", 1.12, 4.985, 3.62], ["W", 3.361, 9.741, 3.913], ["W", 1.12, 2.299, 4.213], ["W", 3.361, 7.053, 4.493], ["W", 1.12, 11.8, 4.801], ["W", 3.361, 4.361, 5.078], ["W", 1.12, 9.125, 5.364], ["W", 3.361, 1.685, 5.676], ["W", 1.12, 6.432, 5.939], ["W", 3.361, 11.193, 6.261], ["W", 1.12, 3.736, 6.549], ["W", 3.361, 8.509, 6.82], ["W", 1.12, 1.066, 7.162], ["W", 3.361, 5.803, 7.389], ["W", 1.12, 10.588, 7.721], ["W", 3.361, 3.127, 8.012], ["W", 1.12, 7.895, 8.244], ["W", 3.361, 0.468, 8.64], ["W", 1.12, 5.18, 8.832], ["W", 3.361, 10.003, 9.148], ["W", 1.12, 2.505, 9.5], ["W", 3.361, 7.233, 9.664], ["W", 1.12, 12.031, 10.196], ["W", 3.361, 4.571, 10.359], ["W", 1.12, 9.373, 10.553], ["W", 3.361, 1.852, 10.926], ["W", 1.12, 6.548, 11.047], ["W", 3.361, 11.43, 11.659], ["W", 1.12, 3.954, 11.745], ["W", 3.361, 8.685, 11.83], ["W", 3.361, 3.287, 13.104], ["W", 1.12, 7.974, 13.119], ["W", 1.12, 10.722, 13.179], ["W", 3.361, 5.97, 13.385], ["W", 1.12, 1.21, 13.529], ["W", 3.361, 8.639, 14.432], ["W", 1.12, 3.88, 14.518], ["W", 3.361, 11.344, 14.669], ["W", 1.12, 6.492, 15.184], ["W", 3.361, 1.781, 15.286], ["W", 1.12, 9.292, 15.738], ["W", 3.361, 4.491, 15.924], ["W", 1.12, 11.949, 16.133], ["W", 3.361, 7.159, 16.596], ["W", 1.12, 2.422, 16.76], ["W", 3.361, 9.91, 17.147], ["W", 1.12, 5.1, 17.426], ["W", 3.361, 0.386, 17.632], ["W", 1.12, 7.807, 18.018], ["W", 3.361, 3.045, 18.24], ["W", 1.12, 10.509, 18.566], ["W", 3.361, 5.721, 18.876], ["W", 1.12, 0.991, 19.118], ["W", 3.361, 8.425, 19.452], ["W", 1.12, 3.654, 19.717], ["W", 3.361, 11.111, 20.022], ["W", 1.12, 6.349, 20.331], ["W", 3.361, 1.604, 20.595], ["W", 1.12, 9.041, 20.905], ["W", 3.361, 4.282, 21.19], ["W", 1.12, 11.721, 21.48], ["W", 3.361, 6.971, 21.78], ["W", 1.12, 2.223, 22.063]], "upper_crystal": {"fills_the_heights_above_A": 22.208, "vectors_A": [[4.4816, 0.0, 0.0], [0.0, 12.1707, 0.0], [-2.2408, -4.7445, 0.2917]], "atoms_A": [["W", 3.361, 8.418, 19.437]]}}, "run_times": ["r²SCAN relaxation between two leads, in our DFT code (111 atoms): 18 s on one H100.", "r²SCAN transmission in our DFT code (165 atoms): 177 s on one H100.", "PBEsol transmission in our DFT code (165 atoms): 160 s on one H100.", "LAK transmission in our DFT code (165 atoms): 217 s on one H100.", "PBEsol+SOC transmission in our DFT code (165 atoms): 1,032 s on one H100."]}